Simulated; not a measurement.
{"formula": "KGaSi", "space_group": "P-6m2", "property": "spin–orbit splittings at the band edges", "method": {"name": "r²SCAN with spin–orbit coupling", "program": "dft", "known_error": "In our tests on 11 semiconductors with no atom heavier than tellurium, r²SCAN's split-off energies were typically 5% under the measured ones (in Carrier and Wei, arXiv:cond-mat/0403409), while its gaps are usually too narrow, and its spin splittings have had only one test against measurement (Sakano et al., arXiv:1205.3005)."}, "notes": ["The bands, and so the gap, were made self-consistent with spin–orbit coupling, with no atom moved."], "caution": "The crystal's structure or ground state is in some doubt; see the notes after the results.", "structure": {"cell": {"a": 4.147, "c": 5.444}, "sites": [["K", "1a", 0, 0, 0], ["Ga", "1d", "1/3", "2/3", 0.5], ["Si", "1f", "2/3", "1/3", 0.5]], "relaxed_in": "r²SCAN", "starting_structure": "a calculated one from the Alexandria database"}, "values": {"r²SCAN_gap_without_the_coupling_eV": 0.33, "r²SCAN_gap_with_the_coupling_eV": 0.28, "valence_top_at": "A", "conduction_bottom_at": "H", "valence_spin_splitting_meV": 0, "valence_spin_splitting_coefficient_α_eV_Å": "under 0.05", "conduction_spin_splitting_meV": 10}, "ground_state": {"method": "r²SCAN", "program": "dft", "energy_above_hull_meV_per_atom": 0, "magnetic_order": "none"}, "notes_on_the_results": {"notes": ["Without the coupling, neither edge is a threefold level that lies clear of the other bands, so no split-off energy is given.", "Spins at the valence edge: the band's two branches lie within 1 meV of each other. Near A they have no splitting that is linear in k, or one with a coefficient under 0.05 eV Å.", "Spins at the conduction edge: the band's two branches lie 10 meV apart, with their spins along [0 0 1]. The edge is a valley away from the k-points at which time reversal makes them meet, so it has no linear coefficient.", "The remaining notes are on the crystal's structure and ground state.", "In r²SCAN, a gap as narrow as this crystal's is often half the real one, or less."]}, "run_times": {"this_property": ["r²SCAN+SOC single point with band energies (3 atoms, 245 k-points, with a search for the band edges over many further k-points): 13 s on 4 vCPUs (Intel Xeon)."]}}